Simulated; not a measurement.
{"material": "amorphous Al₅₅Si₄₀B₅ oxide", "nominal_atomic_percent": {"Al": 20.37, "B": 1.85, "O": 62.96, "Si": 14.81}, "how_its_cells_were_made": "The learned potential PET-MAD-S 1.6 cooled 6 melts of about 99 atoms (starting temperature 3900 to 4400 K) at 110 to 120 K/ps, with its pressure corrected to DFT's, to 45% of their starting temperature, and then to 300 K in a few ps. VASP, in r²SCAN+rVV10 without spin, then relaxed each glass's atoms and volume at 0 K. Springs kept the hot anions from pairing. So fast a quench leaves more disorder than a real glass has, and the composition may really crystallise or unmix.", "cell": "Number 5 of 6. One cell's values scatter about the glass's.", "atoms_in_the_cell": {"Al": 20, "B": 2, "O": 63, "Si": 15}, "structure": {"method": "A learned potential's quench, last relaxed in r²SCAN+rVV10 by our DFT code.", "cubic_cell_side_angstrom": 11.087, "positions_angstrom": {"Al": [[7.1, 8.53, 5.88], [3.92, 4.46, 7.37], [0.16, 10.7, 0.08], [1.4, 3.63, 2.26], [4.4, 9.63, 4.06], [4.93, 5.82, 9.4], [11.01, 6.27, 2.67], [2.87, 1.17, 0.61], [8.08, 1.93, 3.22], [6.23, 8.13, 10.39], [9.54, 8.02, 0.32], [10.17, 9.66, 6.79], [5.74, 10.55, 0.37], [0.3, 8.05, 9.42], [7.22, 8.17, 2.17], [0.28, 2.62, 5.02], [1.71, 10.88, 5.28], [9.59, 3.85, 1.0], [4.48, 9.91, 6.59], [6.6, 2.5, 1.18]], "B": [[2.42, 2.65, 9.11], [2.9, 9.8, 0.66]], "O": [[6.46, 1.0, 0.4], [8.37, 3.19, 4.3], [10.28, 3.41, 6.04], [3.39, 3.17, 8.33], [8.3, 0.21, 3.19], [10.85, 9.08, 10.77], [4.14, 6.34, 1.6], [7.75, 8.23, 3.85], [10.68, 3.17, 10.95], [6.56, 6.89, 6.13], [8.04, 6.41, 8.2], [3.39, 10.44, 5.32], [7.9, 4.64, 6.39], [6.12, 9.84, 9.85], [4.66, 7.62, 9.47], [5.82, 4.24, 1.09], [5.64, 9.37, 5.3], [1.81, 10.69, 0.65], [2.78, 8.5, 0.95], [10.12, 9.34, 3.57], [4.14, 1.82, 1.61], [9.97, 6.98, 1.54], [5.71, 5.05, 7.91], [10.91, 4.48, 2.18], [6.31, 6.27, 10.52], [9.52, 2.38, 8.7], [3.72, 8.24, 3.36], [3.44, 6.01, 8.09], [1.5, 10.95, 3.53], [1.62, 3.47, 4.06], [7.16, 9.25, 7.54], [1.07, 2.83, 8.77], [10.53, 0.0, 1.72], [1.74, 1.69, 5.66], [11.01, 0.74, 9.97], [8.13, 8.11, 10.18], [6.28, 2.09, 2.94], [9.62, 0.12, 7.22], [8.37, 2.68, 1.63], [8.61, 9.24, 1.45], [7.11, 6.49, 1.89], [10.2, 6.81, 9.89], [3.97, 10.58, 0.35], [2.72, 1.92, 10.21], [3.95, 1.92, 4.22], [1.63, 6.68, 2.54], [5.19, 11.02, 7.67], [10.08, 8.46, 8.18], [7.55, 0.59, 8.73], [1.95, 7.96, 9.14], [9.02, 8.63, 5.82], [4.99, 10.84, 2.97], [10.21, 6.76, 4.19], [3.99, 4.86, 10.46], [8.01, 2.07, 6.62], [6.08, 8.86, 1.0], [3.65, 8.57, 7.22], [8.34, 4.81, 0.25], [0.64, 9.89, 6.15], [1.38, 1.87, 1.76], [10.67, 1.68, 3.71], [2.91, 4.09, 1.66], [3.55, 3.97, 5.77]], "Si": [[6.98, 5.47, 0.7], [8.72, 1.27, 7.84], [3.34, 7.62, 8.42], [10.87, 2.31, 9.61], [9.36, 8.09, 4.31], [3.02, 7.41, 2.18], [8.67, 3.34, 5.85], [4.1, 4.86, 0.95], [7.02, 5.74, 7.1], [9.3, 10.26, 2.53], [6.53, 10.49, 8.38], [0.55, 0.84, 2.73], [4.82, 1.35, 2.98], [8.99, 7.41, 8.94], [2.86, 2.79, 4.98]]}}, "density": {"method": "The volume that VASP's r²SCAN+rVV10 gave after the learned potential's quench.", "known_error": "It was 4% from the measured density (root mean square) in 45 oxide glasses and dense films.", "g_per_cm3": 2.42}, "thermal_conductivity": {"method": "Calculated by the harmonic theory of Allen and Feldman, in r²SCAN+rVV10 without spin, by our plane-wave PAW DFT code. That relaxed the cell's atoms again at its volume, to 0.003 eV/Å, and found its force constants by perturbation theory, at 500 eV and Γ. They were interpolated to 4×4×4 wavevectors, with the long-ranged forces of the Born charges. A mode's diffusivity sums its couplings to the others by the heat flux, and we gave that sum's delta function a Gaussian's standard deviation of 1.5 meV, which is four spacings of the lower half of the modes. The modes have Bose–Einstein statistics, and the structure is frozen at every temperature. Anharmonicity, the long free paths of sound waves, any electrons' heat and a film's interfaces are left out.", "known_error": "It usually reads low, and it failed its check on films. For about 55 bulk oxide glasses at room temperature, it gave a median 0.8 of the measured value, and 0.65 to 1.1 for eight in ten. About a quarter of those were measured as diffusivities, which we multiplied by our own heat capacities. For 19 oxide and nitride films the median was 0.8 too, but that range was 0.5 to 1.6, and it predicted the changes between one laboratory's films no better than assuming none. In–Zn and In–Ga–Zn oxides read 0.45 to 0.75, and no oxide of Hf or Zr could be checked. Other temperatures are nearly unchecked, and the cold values can be much lower still, as Si₃N₄'s was at 100 K.", "at_300_k_w_per_m_k": 0.939, "along_x_y_and_z_at_300_k_w_per_m_k": [1.02, 0.922, 0.87], "by_temperature_w_per_m_k": {"100 K": 0.43, "150 K": 0.624, "200 K": 0.764, "250 K": 0.865, "300 K": 0.939, "400 K": 1.04, "500 K": 1.1, "600 K": 1.13}}, "dielectric_response": {"method": "Perturbation theory in r²SCAN+rVV10 by our DFT code, on a shifted 2×2×2 mesh, with the ions' part from the harmonic modes at Γ. One soft mode can dominate that part in a cell.", "known_error": "These weren't themselves checked against measurements. In 356 oxide cells both constants were a median 2% above those of a method in VASP, whose static constant erred by about 25% against measured oxides. That one was 1.6 to 1.8 times too high for five of nine films with much La or Zr, and only 0.4 to 0.6 of the four highest measured constants, those of Nb₂O₅, SrTa₂O₆, LaLuO₃ and a bismuth borate.", "electronic_dielectric_constant": 2.33, "static_dielectric_constant": 5.29, "mean_born_charges_e": {"Al": 2.68, "B": 2.18, "O": -1.66, "Si": 3.11}}, "run_times": ["r²SCAN+rVV10 relaxation, perturbation theory with a field and Allen–Feldman sums in our DFT code (100 atoms): 374 s on 16 vCPUs (AMD EPYC)."]}